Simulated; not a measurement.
{"formula": "C16H15NO3S2", "space_group": "P-1", "property": "point defect", "of": {"defect": "Cl on O's site", "site": ["O", "2i", 0.313, 0.5892, 0.2827]}, "method": {"name": "r²SCAN+rVV10 supercell at one k-point, searched from several starting structures in PBEsol, corrected for its size, and set against HSE06's band edges", "program": "VASP 6.6.1, with our DFT code for the band edges and the permittivity, and pydefect 0.10.1 for the correction"}, "notes": ["Charges from +1 to −1 were calculated, in a supercell of 74 atoms whose images lie 8.6 Å apart. There, at one mean-value k-point, away from Γ, VASP relaxed eleven defect structures with PBEsol, and then, with r²SCAN+rVV10, the best at each charge that the defect held. A relaxation stops, often at its first step in the second functional, once it is predicted to gain under 4 meV more in the first or 8 meV in the second, and that gain is counted. One that runs out of steps may have up to 50 meV left. The size correction (after Kumagai and Oba) uses a static permittivity of 2.7 to 3.9 by axis. Of two sites it is on the one that is lowest at a charge of +1, by 0.48 eV in PBEsol. Its other charges were started only there, and on another site its levels may differ.", "Only the nearest neighbours are listed, so longer bonds may be left out.", "The remaining notes are on the crystal's structure and ground state.", "In a crystal of molecules, the gap in r²SCAN+rVV10 was typically 35 to 45% narrower than by G₀W₀ in our tests."], "caution": "Some of these results are doubtful; see the notes after them.", "structure": {"cell": {"a": 8.601, "b": 9.143, "c": 11.012, "alpha": 105.73, "beta": 92.1, "gamma": 111.53}, "sites": [["C", "2i", 0.0003, 0.1429, 0.1367], ["C", "2i", 0.077, 0.3285, 0.5622], ["C", "2i", 0.0824, 0.3418, 0.6922], ["C", "2i", 0.0838, 0.7071, 0.5193], ["C", "2i", 0.154, 0.9687, 0.852], ["C", "2i", 0.1641, 0.1563, 0.1818], ["C", "2i", 0.2247, 0.3454, 0.5083], ["C", "2i", 0.2303, 0.3688, 0.766], ["C", "2i", 0.2428, 0.8203, 0.9587], ["C", "2i", 0.292, 0.9473, 0.9064], ["C", "2i", 0.3254, 0.2574, 0.1756], ["C", "2i", 0.3409, 0.0897, 0.2846], ["C", "2i", 0.3729, 0.37, 0.5802], ["C", "2i", 0.3746, 0.3807, 0.7087], ["C", "2i", 0.3797, -0.0052, 0.3613], ["C", "2i", 0.439, 0.2148, 0.2423], ["H", "2i", 0.0302, 0.6673, 0.2639], ["H", "2i", 0.0587, 0.6507, 0.5959], ["H", "2i", 0.1484, 0.8405, 0.5656], ["H", "2i", 0.165, 0.0624, 0.8064], ["H", "2i", 0.1698, 0.665, 0.4632], ["H", "2i", 0.2237, 0.3407, 0.4088], ["H", "2i", 0.2329, 0.3802, 0.8669], ["H", "2i", 0.3196, 0.7756, 0.0062], ["H", "2i", 0.323, 0.8621, 0.3128], ["H", "2i", 0.3328, 0.0176, 0.4528], ["H", "2i", 0.4288, 0.361, 0.0362], ["H", "2i", 0.4227, 0.0219, 0.9059], ["H", "2i", 0.4247, 0.7314, 0.7442], ["H", "2i", 0.4867, 0.3813, 0.5378], ["H", "2i", 0.4837, 0.967, 0.6197], ["O", "2i", 0.1734, 0.0529, 0.2481], ["O", "2i", 0.313, 0.5892, 0.2827], ["O", "2i", 0.4665, 0.6643, 0.1068], ["N", "2i", 0.3635, 0.3777, 0.1113], ["S", "2i", 0.0274, 0.7259, 0.9417], ["S", "2i", 0.433, 0.5728, 0.1983]], "relaxed_in": "r²SCAN+rVV10", "starting_structure": "a measured one from the Crystallography Open Database"}, "values": {"stable_charges": null, "transition_levels": null, "formation_energy_with_fermi_level_at_valence_band_top_eV": null, "formation_energy_with_fermi_level_in_mid_gap_eV": null}, "ground_state": {"method": "r²SCAN+rVV10", "program": "our DFT code", "energy_above_hull_meV_per_atom": 228, "magnetic_order": "none"}, "notes_on_the_results": {"notes": ["The band edges are HSE06's, by our DFT code, 3.3 eV apart. Aligned by the mean electrostatic potential, HSE06's valence-band top lies 0.34 eV below r²SCAN+rVV10's, and its conduction-band bottom 0.35 eV above r²SCAN+rVV10's, whose gap is 2.66 eV with the supercell's settings. Unless it is said below, a deep level stays put while those edges move, so its depth changes by that edge's shift.", "The defect's levels aren't settled, since at a charge of −1 the whole cell rearranged. Started from the same rearrangement, the perfect supercell gains nothing that matters in PBEsol, so the rearrangement is the defect's own, and reaches too far for this cell.", "The study goes on without counting those runs of the defect, so none of the numbers below is settled. That leaves no calculated state at a charge of −1, though one there may be stable. It may lie far lower, so any formation energy below may be far too high, and any charge beyond those that were calculated is a guess. The states that are counted give no level in the gap.", "At a charge of 0, with one unpaired electron and 46% of the atoms' spin on one Cl and one S, it has 5 H at 2.38 to 2.90 Å and 1 S at 2.68 Å, where O had 1 S at 1.44 Å and 3 H at 2.45 to 2.79 Å, and lies 1.3 Å off the site, and 4 H atoms have moved 0.7 to 0.8 Å off their sites.", "Formation energy, not settled: 2.56 eV with the Fermi level in mid-gap (2.56 eV at the valence-band top and 2.56 eV at the conduction-band bottom), with chemical potentials, counted from the elements at 0 K, of −2.21 eV for Cl and −2.56 eV for O, in equilibrium with elemental C, solid CH₄ from the Materials Project, solid H₂O from the Materials Project, solid (NH₄)₂S₅ from the Materials Project, solid (NH₄)₂S from OQMD and solid NH₄Cl from the Materials Project. By these energies the crystal can't form from H₂, N₂ and O₂ at 1000 K and 1 bar (−0.71 eV for H, −1.03 eV for N and −1.10 eV for O), so, of the growths that its competing phases allow, the one that needs the least of those gases is taken, whether or not it is the best. These energies put the crystal 228 meV per atom above its competing phases of other formulas, so it is taken as level with them, which narrows the chemical potentials' range or fixes them.", "At a charge of −1 at least one starting structure didn't settle, or rearranged the whole cell, and is left out. It didn't settle on every site, so a lower one may have been missed.", "These further numbers aren't settled. A state at a charge of −1 isn't counted, since the whole cell rearranged. If it is counted, then by r²SCAN+rVV10's own states, at +1, 0 and −1, (0/−1) lies 0.82 eV above the valence-band top. The formation energy in mid-gap is then 1.70 eV, under the conditions of growth that favour the defect most.", "The remaining notes are on the crystal's structure and ground state.", "Its volume ends 7% smaller than in the measured structure from which it began. The calculation leaves out thermal and zero-point expansion."], "on_the_method": {"known_error": "Twenty donors' levels were 0.15 eV from measured ones on average, but the seven deeper than 0.1 eV were 0.4 off and the worst 1.4; formation energies were 0.5 eV off for Schottky and Frenkel pairs, nearly all in halides, and a like calculation of neutral oxygen vacancies was 0.8 eV off."}}, "run_times": {"this_property": ["Our DFT code, r²SCAN single point, 2 runs (74 atoms): 18 s (18 k-points) and 26 s (60 k-points) on 16 vCPUs.", "Our DFT code, r²SCAN single point with band energies, 4 runs (74 atoms): from 20 s (18 k-points, bands at 15 k-points) to 56 s (18 k-points, bands at 70 k-points) on 16 vCPUs (Intel Xeon), summing to 2.3 min.", "Our DFT code, HSE06 single point with band energies (74 atoms, 12 k-points, bands at 3 k-points): 5.6 min on 32 vCPUs (Intel Xeon).", "Our DFT code, r²SCAN DFPT Γ-point phonons, permittivity and Born charges with their ground state (74 atoms, 24 k-points, further k-points of its own for the field's response): 7.0 min on 16 vCPUs (Intel Xeon).", "pydefect, finite-size charge corrections, 11 runs: 2 to 3 s each on 4 vCPUs (AMD EPYC), summing to 31 s.", "Its runs, timed or not, include those on the perfect crystal, and any on an element, but not those behind its hull of competing phases."]}}